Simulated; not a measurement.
{"formula": "TiH2", "space_group": "Fm-3m", "property": "relaxed structure and ground state", "method": {"name": "rVV10", "program": "VASP 6.6.1", "in_general": "The crystal is relaxed with density functional theory in VASP, a plane-wave PAW code, using rVV10, a nonlocal van der Waals functional, with spin. DFT starts from a learned potential's guess (PET-MAD or PET-OMat) where that lies near the starting structure, and from the starting structure too where the guess goes far. A few collinear magnetic orders are tried wherever a moment survives, and the relaxation keeps the starting symmetry unless such an order lowers it. All this is at 0 K, for perfectly ordered crystals, without zero-point energy, spin–orbit coupling or a Hubbard U. VASP gives the energies, forces and stresses, and our own optimiser moves the atoms and the cell, with the stress corrected for the finite cutoff."}, "values": {"volume_Å3_per_atom": 7.32, "density_g_per_cm3": 3.77, "formation_energy_eV_per_atom": -0.481, "band_gap_eV": 0.0, "magnetic_order": "none"}, "structure": {"cell": {"a": 4.446}, "sites": [["Ti", "4a", 0, 0, 0], ["H", "8c", 0.25, 0.25, 0.25]], "relaxed_in": "rVV10", "starting_structure": "a calculated one from the Materials Project", "before_relaxation": {"space_group": "Fm-3m", "cell": {"a": 4.409}, "sites": [["Ti", "4a", 0, 0, 0], ["H", "8c", 0.25, 0.25, 0.25]]}}, "measured": ["Measured at an unlisted temperature, in space group I4/mmm: a = 3.193 Å and c = 4.267 Å (Yakel, Acta Crystallographica 11, 46, 1958; COD 2310984). That crystal had deuterium in place of hydrogen. The relaxed volume is 1.0% larger. The relaxed crystal is more symmetric than the measured one: its cell's shape differs by strains of up to 3.8%."], "notes_on_the_results": {"notes": ["Relaxed TiH₂: space group Fm-3m, 3 atoms in the primitive cell, 7.32 Å³ per atom, 3.77 g/cm³", "Neighbours: Ti has 8 H at 1.92 Å and 12 Ti at 3.14 Å [TiH₈ cube]. H has 4 Ti at 1.92 Å.", "Formation energy: −0.481 eV per atom, from hcp Ti (space group P6_3/mmc) and H₂ molecules.", "Magnetism: no moments. Weak ones appear on a coarse mesh of k-points, but not on the finest.", "Band gap (rVV10): none, so it is a metal. The density of states at the Fermi level, averaged over about 0.1 eV, is 0.72 per eV per atom."]}, "run_times": {"this_calculation": ["The learned potential PET-MAD, first guess at the structure, which DFT may not use (3 atoms): 11 s on 4 vCPUs (AMD EPYC).", "VASP, rVV10 single point, 3 runs (3 atoms, light settings): from 13 s (6×6×6 k-mesh, spin-polarised) to 15 s (10×10×10 k-mesh, spin-polarised) on 16 vCPUs (AMD EPYC), summing to 43 s.", "The learned potential PET-OMat, finite-difference Hessian to precondition DFT's relaxation, 4 runs (3 atoms): 7 to 10 s each on 4 vCPUs (AMD EPYC), summing to 34 s.", "VASP, rVV10 relaxation, 4 runs (3 atoms, 3 steps): from 37 s (17×17×17 k-mesh) to 91 s (17×17×17 k-mesh, spin-polarised) on 16 vCPUs, summing to 4.3 min.", "VASP, rVV10 single point with band energies (3 atoms, 2,000 k-points, bands at 177 k-points): 17 s on 16 vCPUs (AMD EPYC).", "Together these used 88 vCPU-minutes."]}}